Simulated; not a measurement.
{"material": "amorphous Ta₀.₆La₀.₄O₂.₁ on Si", "family": "amorphous insulators on silicon, germanium and other cubic channels", "design": {"channel": "Si", "host": "Ta", "guest": "La", "share": 0.4, "nitrogen": 0}, "what": "one periodic stack of amorphous Ta₀.₆La₀.₄O₂.₁ and Si(001), with two interfaces", "formula": "La14Ta20O87Si88", "method": "A stack is periodic, with two abrupt interfaces on Si(001), and has no native oxide, interlayer, hydrogen or fixed charge. The insulator has just enough extra anions to take the electrons of the faces' cut bonds. The insulator was melted and quenched between the faces by the learned potential PET-MAD, with every mass set to 25 u, under restraints that keep the channel whole, its back bonds free of anions, the anions apart and the film unpolarised. Then r²SCAN relaxed it for up to about eight steps at one k-point, with the channel's inner planes held, and lined up the two sides by the potentials at their atoms. The insulator's edges are medians over 6 cells of the glass alone, which PET-MAD quenched and r²SCAN relaxed. They are from PBE0 with 1/ε∞ of exact exchange, in one snapshot of PET-MAD's zero-point and 300 K vibrations. The channel's edges are HSE06's at r²SCAN's lattice, with the valence edge raised as spin–orbit coupling raises r²SCAN's. The code is our DFT code, but for the channel's lattice and spin–orbit shift and the glass's ε∞, which are VASP's.", "check_against_measurements": {"summary": "This method failed its check, against internal photoemission from one group on 12 channels and photoemission from seven groups on silicon. Between channels, a change in the insulator's conduction edge over the channel's valence edge was 0.68 eV off (root mean square), where 0.5 was allowed and predicting no change gives 0.70. A change of insulator was 0.69 eV off for electrons, against 0.64, and 0.87 for holes, against 0.92. Without silica, both were about twice as far off as predicting no change. Against internal photoemission, the conduction edges of insulators other than silica lay 0.5 eV too low on silicon, on average, and 0.5 eV too high on germanium. Barriers for holes were 0.7 eV too high on average, and Al₂O₃'s and HfO₂'s on silicon 0.9 to 2.3 eV too high. Nine of the alloy channels weren't compared, SiGe among them. The channel's gap, which the barrier for electrons subtracts, is unchecked, as are the density, the permittivity and the bonds.", "properties": {}}, "caveats": ["The potential feels no long-range field, and it sets where the ions near the interface end up, and so the interface's dipole. Melting eight pairs again in r²SCAN moved their mean barriers by up to 0.7 eV, and the standard errors leave that out.", "A stack has a gap if r²SCAN gives it over 0.3 eV at its one k-point. The others are averaged in, and the mean is unsound if they are the majority.", "By our own rule, a cell is partly crystallised if its cations' strongest Bragg peak is over half a perfect crystal's. Glassy ones have 0.15 to 0.4 of it, and some lie between.", "The hybrid's gaps of these glasses can miss those of real films by about 2 eV either way. Silica's is 9.9 eV against a measured 8.9 (Afanas'ev and Stesmans, 2000)."], "against_photoemission": "This very pair wasn't compared. In the check's Ta₂O₅ on Si, the barrier for holes is 0.53 eV above one group's measured value. This design may miss by another amount.", "this_stack": {"electron_barrier_ev": 1.053, "hole_barrier_ev": 3.696, "r2scan_gap_at_one_k_point_ev": 0.064}, "mean_of_all_stacks": {"electron_barrier_ev": 1.12, "hole_barrier_ev": 3.628, "percent_with_a_gap": 90.0}, "partly_crystallised": false, "strongest_bragg_peak_of_the_cations": 0.269, "mean_atom_of_the_channel_faces": {"bonds_to_insulator_anions": 2.062, "bonds_to_insulator_cations": 0.0, "bonds_along_the_face": 0.0, "share_with_under_four_bonds": 0.0}, "largest_force_left_ev_angstrom": 0.645, "quench_ps": 13.8, "structure_from_learned_potential": {"lattice_angstrom": [[10.88, 0.0, 0.0], [0.0, 10.88, 0.0], [0.0, 0.0, 31.647]], "sites_fractional": [["Si", 0.0258, 0.0128, 0.4248], ["Si", 0.2204, 0.2247, 0.4272], ["Si", 0.0149, 0.5322, 0.4377], ["Si", 0.2311, 0.7329, 0.4292], ["Si", 0.5152, 0.0163, 0.4291], ["Si", 0.7253, 0.2259, 0.4326], ["Si", 0.5205, 0.5144, 0.4294], ["Si", 0.7254, 0.7282, 0.4315], ["Si", 0.114, 0.3799, 0.391], ["Si", 0.3735, 0.1257, 0.3866], ["Si", 0.1316, 0.8726, 0.3834], ["Si", 0.3743, 0.6217, 0.3883], ["Si", 0.6269, 0.3714, 0.3872], ["Si", 0.8733, 0.1248, 0.3886], ["Si", 0.6193, 0.8692, 0.3877], ["Si", 0.8755, 0.6273, 0.3896], ["Si", 0.9964, 0.2526, 0.3453], ["Si", 0.2544, 1.0, 0.3425], ["Si", 0.9974, 0.7495, 0.3439], ["Si", 0.2474, 0.4957, 0.3457], ["Si", 0.4991, 0.2511, 0.3438], ["Si", 0.7488, 0.997, 0.3452], ["Si", 0.4956, 0.7476, 0.344], ["Si", 0.7534, 0.4994, 0.3451], ["Si", 0.125, 0.125, 0.3008], ["Si", 0.375, 0.375, 0.3008], ["Si", 0.125, 0.625, 0.3008], ["Si", 0.375, 0.875, 0.3008], ["Si", 0.625, 0.125, 0.3008], ["Si", 0.875, 0.375, 0.3008], ["Si", 0.625, 0.625, 0.3008], ["Si", 0.875, 0.875, 0.3008], ["Si", 0.0, 0.0, 0.2578], ["Si", 0.25, 0.25, 0.2578], ["Si", 0.0, 0.5, 0.2578], ["Si", 0.25, 0.75, 0.2578], ["Si", 0.5, 0.0, 0.2578], ["Si", 0.75, 0.25, 0.2578], ["Si", 0.5, 0.5, 0.2578], ["Si", 0.75, 0.75, 0.2578], ["Si", 0.125, 0.375, 0.2149], ["Si", 0.375, 0.125, 0.2149], ["Si", 0.125, 0.875, 0.2149], ["Si", 0.375, 0.625, 0.2149], ["Si", 0.625, 0.375, 0.2149], ["Si", 0.875, 0.125, 0.2149], ["Si", 0.625, 0.875, 0.2149], ["Si", 0.875, 0.625, 0.2149], ["Si", 0.0, 0.25, 0.1719], ["Si", 0.25, 0.0, 0.1719], ["Si", 0.0, 0.75, 0.1719], ["Si", 0.25, 0.5, 0.1719], ["Si", 0.5, 0.25, 0.1719], ["Si", 0.75, 0.0, 0.1719], ["Si", 0.5, 0.75, 0.1719], ["Si", 0.75, 0.5, 0.1719], ["Si", 0.125, 0.125, 0.1289], ["Si", 0.375, 0.375, 0.1289], ["Si", 0.125, 0.625, 0.1289], ["Si", 0.375, 0.875, 0.1289], ["Si", 0.625, 0.125, 0.1289], ["Si", 0.875, 0.375, 0.1289], ["Si", 0.625, 0.625, 0.1289], ["Si", 0.875, 0.875, 0.1289], ["Si", 0.9983, 0.9996, 0.0843], ["Si", 0.2494, 0.2535, 0.0837], ["Si", 0.9981, 0.4998, 0.0828], ["Si", 0.2461, 0.7567, 0.0842], ["Si", 0.4991, 0.0008, 0.0856], ["Si", 0.751, 0.2541, 0.0865], ["Si", 0.4908, 0.5058, 0.0869], ["Si", 0.7542, 0.7507, 0.0846], ["Si", 0.1292, 0.3804, 0.038], ["Si", 0.3885, 0.1381, 0.0412], ["Si", 0.1185, 0.8763, 0.0376], ["Si", 0.3702, 0.6309, 0.0416], ["Si", 0.6259, 0.389, 0.0473], ["Si", 0.8791, 0.134, 0.0423], ["Si", 0.6274, 0.8768, 0.0428], ["Si", 0.8777, 0.6315, 0.0376], ["Si", 0.024, 0.2315, 0.997], ["Si", 0.2067, 0.0022, 0.9853], ["Si", 0.017, 0.7346, 0.9913], ["Si", 0.2309, 0.5325, 0.9947], ["Si", 0.5301, 0.2543, 0.0023], ["Si", 0.728, 0.0311, 0.0044], ["Si", 0.517, 0.7359, 0.001], ["Si", 0.7199, 0.5279, 0.0031], ["O", 0.4504, 0.8002, 0.9599], ["O", 0.1264, 0.634, 0.4442], ["Ta", 0.1068, 0.6753, 0.839], ["O", 0.31, 0.1045, 0.8001], ["O", 0.9741, 0.3221, 0.5765], ["O", 0.631, 0.1076, 0.4439], ["Ta", 0.4507, 0.6075, 0.6585], ["O", 0.9759, 0.1838, 0.8039], ["O", 0.6832, 0.8085, 0.7436], ["O", 0.211, 0.4286, 0.7591], ["Ta", 0.09, 0.1181, 0.6766], ["O", 0.3078, 0.5364, 0.693], ["O", 0.3778, 0.7842, 0.6577], ["O", 0.0932, 0.792, 0.6983], ["Ta", 0.8899, 0.8796, 0.5132], ["Ta", 0.8354, 0.4852, 0.8313], ["La", 0.5971, 0.3492, 0.7228], ["La", 0.6577, 0.4416, 0.5186], ["O", 0.044, 0.6578, 0.6173], ["O", 0.1215, 0.1185, 0.4428], ["O", 0.7389, 0.2696, 0.6681], ["O", 0.7701, 0.9858, 0.9565], ["O", 0.9591, 0.7957, 0.947], ["O", 0.7334, 0.1578, 0.7447], ["O", 0.1396, 0.6983, 0.7808], ["O", 0.4193, 0.9302, 0.8804], ["La", 0.1825, 0.3718, 0.9002], ["O", 0.9736, 0.2992, 0.9532], ["Ta", 0.3619, 0.8882, 0.5175], ["O", 0.3267, 0.5792, 0.6122], ["O", 0.7061, 0.9973, 0.6695], ["O", 0.2226, 0.0268, 0.7142], ["O", 0.294, 0.7982, 0.4699], ["O", 0.7528, 0.5475, 0.7155], ["Ta", 0.833, 0.3502, 0.9175], ["O", 0.264, 0.2544, 0.5582], ["O", 0.5094, 0.8948, 0.5528], ["O", 0.9581, 0.0469, 0.7099], ["O", 0.5133, 0.6627, 0.5283], ["O", 0.2958, 0.7534, 0.5536], ["O", 0.6329, 0.6116, 0.4454], ["Ta", 0.2034, 0.3929, 0.6989], ["O", 0.6116, 0.6236, 0.9812], ["O", 0.1243, 0.6324, 0.9768], ["La", 0.1953, 0.8005, 0.6234], ["La", 0.1725, 0.0283, 0.854], ["O", 0.3583, 0.2821, 0.7015], ["O", 0.753, 0.3528, 0.8077], ["O", 0.7217, 0.2772, 0.5741], ["O", 0.996, 0.7759, 0.5385], ["Ta", 0.1722, 0.8637, 0.7454], ["O", 0.9529, 0.3866, 0.8752], ["O", 0.2549, 0.4948, 0.5246], ["O", 0.7495, 0.2726, 0.4806], ["Ta", 0.3639, 0.3269, 0.52], ["O", 0.2297, 0.9288, 0.9412], ["O", 0.7487, 0.6251, 0.551], ["O", 0.7451, 0.8785, 0.5541], ["La", 0.5123, 0.4966, 0.9159], ["O", 0.4091, 0.6652, 0.8884], ["O", 0.2509, 0.998, 0.5355], ["O", 0.4793, 0.447, 0.473], ["O", 0.0506, 0.4614, 0.6894], ["Ta", 0.3653, 0.5869, 0.5546], ["O", 0.3347, 0.817, 0.7512], ["La", 0.9356, 0.6241, 0.6764], ["Ta", 0.3443, 0.1534, 0.7418], ["O", 0.4846, 0.0782, 0.7281], ["O", 0.4013, 0.3954, 0.8638], ["O", 0.1263, 0.0173, 0.6306], ["O", 0.1019, 0.9351, 0.7928], ["O", 0.9025, 0.0441, 0.5332], ["O", 0.496, 0.2954, 0.9535], ["O", 0.7349, 0.4725, 0.8835], ["Ta", 0.6653, 0.6406, 0.7531], ["O", 0.128, 0.2355, 0.7331], ["O", 0.5504, 0.1709, 0.8476], ["O", 0.9544, 0.5029, 0.4829], ["O", 0.9769, 0.4482, 0.7927], ["O", 0.3413, 0.0572, 0.9985], ["O", 0.9774, 0.9287, 0.4634], ["Ta", 0.3985, 0.2433, 0.835], ["O", 0.7892, 0.9285, 0.8684], ["O", 0.5052, 0.2285, 0.5199], ["O", 0.9493, 0.6365, 0.8532], ["O", 0.9979, 0.0418, 0.8988], ["La", 0.9775, 0.5574, 0.5562], ["O", 0.7516, 0.2123, 0.9007], ["Ta", 0.6295, 0.7471, 0.5639], ["O", 0.434, 0.2854, 0.7768], ["La", 0.3462, 0.5952, 0.7681], ["O", 0.2809, 0.2771, 0.4702], ["O", 0.4692, 0.4412, 0.5573], ["O", 0.6232, 0.134, 0.9888], ["La", 0.5261, 0.099, 0.9167], ["O", 0.5763, 0.6972, 0.6177], ["La", 0.5286, 0.8861, 0.6987], ["Ta", 0.8834, 0.9307, 0.9154], ["O", 0.1167, 0.1231, 0.9779], ["O", 0.3247, 0.1691, 0.8866], ["O", 0.5144, 0.6689, 0.7121], ["La", 0.0906, 0.1385, 0.5649], ["O", 0.5379, 0.4644, 0.6633], ["O", 0.1884, 0.7978, 0.8724], ["O", 0.465, 0.9752, 0.4754], ["O", 0.1625, 0.2636, 0.655], ["La", 0.6622, 0.0981, 0.5295], ["Ta", 0.3455, 0.8102, 0.91], ["Ta", 0.8395, 0.3168, 0.6148], ["O", 0.1902, 0.2864, 0.832], ["La", 0.7716, 0.1412, 0.8202], ["O", 0.7587, 0.6181, 0.8039], ["Ta", 0.8012, 0.1155, 0.6923], ["Ta", 0.0785, 0.3108, 0.7877], ["O", 0.7564, 0.4376, 0.9634], ["O", 0.2964, 0.4822, 0.9511], ["O", 0.1929, 0.5386, 0.8509], ["O", 0.8448, 0.4845, 0.6217], ["O", 0.5439, 0.5227, 0.7726], ["O", 0.7706, 0.7965, 0.4748], ["O", 0.9334, 0.1746, 0.6451]]}, "structure_after_r2scan": {"lattice_angstrom": [[10.88, 0.0, 0.0], [0.0, 10.88, 0.0], [0.0, 0.0, 31.647]], "sites_fractional": [["Si", 0.0259, 0.0104, 0.425], ["Si", 0.2208, 0.2208, 0.4267], ["Si", 0.0159, 0.5302, 0.4372], ["Si", 0.231, 0.7303, 0.4289], ["Si", 0.5162, 0.0157, 0.4285], ["Si", 0.7279, 0.2233, 0.4315], ["Si", 0.5209, 0.5118, 0.429], ["Si", 0.7261, 0.7253, 0.432], ["Si", 0.1153, 0.3779, 0.3913], ["Si", 0.374, 0.1241, 0.3863], ["Si", 0.1315, 0.8709, 0.3837], ["Si", 0.3744, 0.6203, 0.3884], ["Si", 0.6275, 0.37, 0.387], ["Si", 0.8748, 0.1225, 0.3883], ["Si", 0.6194, 0.8667, 0.3882], ["Si", 0.8763, 0.6266, 0.3898], ["Si", 0.9973, 0.2519, 0.345], ["Si", 0.2535, 0.9988, 0.3423], ["Si", 0.9972, 0.7489, 0.3436], ["Si", 0.2471, 0.4948, 0.3455], ["Si", 0.4989, 0.2504, 0.3435], ["Si", 0.7482, 0.9958, 0.3451], ["Si", 0.4954, 0.7466, 0.3439], ["Si", 0.7535, 0.4994, 0.3449], ["Si", 0.125, 0.125, 0.3008], ["Si", 0.375, 0.375, 0.3008], ["Si", 0.125, 0.625, 0.3008], ["Si", 0.375, 0.875, 0.3008], ["Si", 0.625, 0.125, 0.3008], ["Si", 0.875, 0.375, 0.3008], ["Si", 0.625, 0.625, 0.3008], ["Si", 0.875, 0.875, 0.3008], ["Si", 0.0, 0.0, 0.2578], ["Si", 0.25, 0.25, 0.2578], ["Si", 0.0, 0.5, 0.2578], ["Si", 0.25, 0.75, 0.2578], ["Si", 0.5, 0.0, 0.2578], ["Si", 0.75, 0.25, 0.2578], ["Si", 0.5, 0.5, 0.2578], ["Si", 0.75, 0.75, 0.2578], ["Si", 0.125, 0.375, 0.2149], ["Si", 0.375, 0.125, 0.2149], ["Si", 0.125, 0.875, 0.2149], ["Si", 0.375, 0.625, 0.2149], ["Si", 0.625, 0.375, 0.2149], ["Si", 0.875, 0.125, 0.2149], ["Si", 0.625, 0.875, 0.2149], ["Si", 0.875, 0.625, 0.2149], ["Si", 0.0, 0.25, 0.1719], ["Si", 0.25, 0.0, 0.1719], ["Si", 0.0, 0.75, 0.1719], ["Si", 0.25, 0.5, 0.1719], ["Si", 0.5, 0.25, 0.1719], ["Si", 0.75, 0.0, 0.1719], ["Si", 0.5, 0.75, 0.1719], ["Si", 0.75, 0.5, 0.1719], ["Si", 0.125, 0.125, 0.1289], ["Si", 0.375, 0.375, 0.1289], ["Si", 0.125, 0.625, 0.1289], ["Si", 0.375, 0.875, 0.1289], ["Si", 0.625, 0.125, 0.1289], ["Si", 0.875, 0.375, 0.1289], ["Si", 0.625, 0.625, 0.1289], ["Si", 0.875, 0.875, 0.1289], ["Si", 0.0005, 0.9956, 0.0847], ["Si", 0.2512, 0.2507, 0.0841], ["Si", 0.9972, 0.4979, 0.0837], ["Si", 0.2471, 0.7549, 0.0844], ["Si", 0.4979, 0.001, 0.0862], ["Si", 0.7527, 0.2516, 0.0863], ["Si", 0.4926, 0.5018, 0.087], ["Si", 0.7552, 0.7486, 0.0853], ["Si", 0.1258, 0.3748, 0.0406], ["Si", 0.3894, 0.1366, 0.0412], ["Si", 0.1182, 0.8707, 0.0379], ["Si", 0.3684, 0.6246, 0.043], ["Si", 0.6257, 0.3824, 0.0471], ["Si", 0.8792, 0.1268, 0.0434], ["Si", 0.6252, 0.8729, 0.0452], ["Si", 0.8778, 0.6276, 0.0388], ["Si", 0.0237, 0.2246, 0.9996], ["Si", 0.2063, 0.9986, 0.9862], ["Si", 0.0166, 0.7268, 0.9925], ["Si", 0.2279, 0.5217, 0.9975], ["Si", 0.5344, 0.2441, 0.0012], ["Si", 0.7282, 0.0218, 0.0068], ["Si", 0.5141, 0.7329, 0.004], ["Si", 0.7181, 0.5262, 0.0048], ["O", 0.449, 0.8026, 0.9641], ["O", 0.1263, 0.6328, 0.4455], ["Ta", 0.1125, 0.7092, 0.8276], ["O", 0.2932, 0.1077, 0.8006], ["O", 0.9818, 0.3148, 0.576], ["O", 0.6333, 0.1054, 0.4435], ["Ta", 0.4539, 0.5987, 0.6567], ["O", 0.002, 0.1611, 0.8096], ["O", 0.6836, 0.7963, 0.7453], ["O", 0.2257, 0.4084, 0.7596], ["Ta", 0.0973, 0.1059, 0.6771], ["O", 0.3127, 0.5254, 0.6918], ["O", 0.3808, 0.7755, 0.6571], ["O", 0.1002, 0.787, 0.6928], ["Ta", 0.8945, 0.8727, 0.5142], ["Ta", 0.8511, 0.4815, 0.8327], ["La", 0.5928, 0.3364, 0.7197], ["La", 0.6626, 0.4393, 0.5158], ["O", 0.0567, 0.6436, 0.6159], ["O", 0.122, 0.1155, 0.4436], ["O", 0.7412, 0.2596, 0.6664], ["O", 0.7654, 0.9695, 0.9591], ["O", 0.9512, 0.7835, 0.9491], ["O", 0.7369, 0.1527, 0.7437], ["O", 0.1326, 0.6767, 0.7672], ["O", 0.4448, 0.8969, 0.8828], ["La", 0.1915, 0.4424, 0.8922], ["O", 0.9611, 0.2942, 0.9587], ["Ta", 0.366, 0.8849, 0.5168], ["O", 0.3315, 0.5729, 0.6104], ["O", 0.7133, 0.9859, 0.6695], ["O", 0.2188, 0.0092, 0.7161], ["O", 0.2944, 0.7969, 0.4697], ["O", 0.7649, 0.5407, 0.7136], ["Ta", 0.8384, 0.3518, 0.9196], ["O", 0.2697, 0.2499, 0.5578], ["O", 0.5141, 0.8855, 0.5515], ["O", 0.961, 0.0418, 0.7111], ["O", 0.5205, 0.6544, 0.5268], ["O", 0.3042, 0.7465, 0.5524], ["O", 0.6344, 0.6072, 0.4463], ["Ta", 0.2124, 0.3793, 0.6986], ["O", 0.6091, 0.6219, 0.9835], ["O", 0.1244, 0.6236, 0.9767], ["La", 0.2019, 0.7939, 0.6195], ["La", 0.173, 0.027, 0.8584], ["O", 0.3714, 0.2741, 0.702], ["O", 0.7749, 0.3446, 0.8103], ["O", 0.7298, 0.2726, 0.5728], ["O", 0.0021, 0.7704, 0.5398], ["Ta", 0.1762, 0.8441, 0.742], ["O", 0.9648, 0.401, 0.8812], ["O", 0.2575, 0.4888, 0.5238], ["O", 0.7546, 0.2674, 0.48], ["Ta", 0.3688, 0.3213, 0.5189], ["O", 0.2312, 0.9249, 0.9419], ["O", 0.7543, 0.6153, 0.5512], ["O", 0.7502, 0.8709, 0.5552], ["La", 0.5246, 0.4779, 0.9199], ["O", 0.3861, 0.637, 0.9019], ["O", 0.2552, 0.9895, 0.539], ["O", 0.4785, 0.4441, 0.4728], ["O", 0.056, 0.4446, 0.693], ["Ta", 0.3713, 0.5793, 0.5529], ["O", 0.3372, 0.7995, 0.7489], ["La", 0.9515, 0.6107, 0.6763], ["Ta", 0.3433, 0.1445, 0.7423], ["O", 0.4745, 0.0522, 0.7284], ["O", 0.4122, 0.3852, 0.8649], ["O", 0.1321, 0.0081, 0.6303], ["O", 0.1115, 0.884, 0.7988], ["O", 0.9078, 0.0361, 0.5355], ["O", 0.5064, 0.2836, 0.9521], ["O", 0.7439, 0.4748, 0.8824], ["Ta", 0.6734, 0.6268, 0.7517], ["O", 0.141, 0.2203, 0.7337], ["O", 0.5665, 0.1658, 0.8467], ["O", 0.9555, 0.4992, 0.4828], ["O", 0.9968, 0.4263, 0.7975], ["O", 0.3391, 0.0544, 0.0], ["O", 0.9786, 0.9266, 0.4644], ["Ta", 0.407, 0.2312, 0.8374], ["O", 0.7586, 0.9445, 0.8731], ["O", 0.5107, 0.2235, 0.5196], ["O", 0.9718, 0.6403, 0.8483], ["O", 0.9927, 0.0201, 0.8986], ["La", 0.9849, 0.5481, 0.555], ["O", 0.7629, 0.2136, 0.9004], ["Ta", 0.6345, 0.739, 0.5629], ["O", 0.4472, 0.2612, 0.7774], ["La", 0.3487, 0.5813, 0.769], ["O", 0.284, 0.2705, 0.4698], ["O", 0.4746, 0.4346, 0.5564], ["O", 0.6257, 0.1234, 0.9889], ["La", 0.557, 0.0699, 0.9125], ["O", 0.5801, 0.6905, 0.6168], ["La", 0.5373, 0.8729, 0.6974], ["Ta", 0.8728, 0.9168, 0.9155], ["O", 0.1152, 0.1184, 0.979], ["O", 0.3531, 0.1327, 0.8838], ["O", 0.5238, 0.6557, 0.71], ["La", 0.0969, 0.1325, 0.565], ["O", 0.5402, 0.455, 0.6601], ["O", 0.1993, 0.8015, 0.8719], ["O", 0.4662, 0.9767, 0.4755], ["O", 0.1715, 0.2522, 0.6555], ["La", 0.6688, 0.0957, 0.5274], ["Ta", 0.3453, 0.8001, 0.9134], ["Ta", 0.8461, 0.309, 0.6141], ["O", 0.2015, 0.2911, 0.8394], ["La", 0.781, 0.1357, 0.8204], ["O", 0.7717, 0.6065, 0.8019], ["Ta", 0.8061, 0.1079, 0.6915], ["Ta", 0.0991, 0.2923, 0.791], ["O", 0.7471, 0.4415, 0.9623], ["O", 0.2919, 0.458, 0.9563], ["O", 0.2231, 0.5789, 0.836], ["O", 0.8536, 0.4755, 0.6219], ["O", 0.5527, 0.5081, 0.7705], ["O", 0.7715, 0.7911, 0.4762], ["O", 0.9397, 0.1689, 0.6458]]}, "definitions": "The barrier for holes is the channel's valence edge less the insulator's, and that for electrons is the insulator's conduction edge less the channel's. By our own rule, the glass's valence edge passes over one filled level for every 20 anions, which in oxides usually puts it 0.2 to 0.7 eV under the highest, and with nitrogen can put it further. Its conduction edge passes over up to as many empty levels that are spread over fewer than ten atoms.", "run_times": ["r²SCAN and HSE06 on the channel's crystal in our DFT code (8 atoms): 26 s on 16 vCPUs (Intel Xeon).", "melt, quench and vibrations of the glass with PET-MAD, 6 runs (93 atoms): 1,301 to 1,402 s each on 4 vCPUs (AMD EPYC).", "r²SCAN relaxation of the glass in our DFT code, 6 runs (93 atoms): 274 to 782 s each on 16 vCPUs (AMD EPYC, Intel Xeon).", "levels of the glass in our DFT code, once with HSE06 and twice with dielectric-dependent PBE0, 6 runs (93 atoms): 253 to 1,895 s each on 16 vCPUs (AMD EPYC, Intel Xeon).", "melt and quench of the insulator on the channel with PET-MAD, 10 runs (209 atoms): 446 to 1,319 s each on 16 vCPUs (AMD EPYC, Intel Xeon).", "r²SCAN relaxation of the stack in our DFT code, 10 runs (209 atoms): 156 to 554 s each on 16 vCPUs (AMD EPYC, Intel Xeon)."]}